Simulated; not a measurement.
{"formula": "RbBiH2F8", "space_group": "P-1", "property": "Bader charges", "method": {"name": "r²SCAN+rVV10, with Bader's analysis of the density", "program": "our DFT code", "known_error": "In our tests on over 100 crystals, our DFT code's and VASP's mean charges of an element differed by 0.01 e in the median, and by about 0.3 e at most, in perchlorates, where our DFT code's match a calculation with all the electrons."}, "notes": ["Sites are numbered by element in the order of the structure's list, and are given only where an element's atoms differ by 0.05 e or more.", "A Bader charge is not an oxidation state: in a salt it's usually smaller, and in an alloy it also counts how the atoms share the space.", "Our own script averages the atoms' charges, and gives any maximum of the density on a bond between two like atoms of a non-metal or metalloid to those atoms.", "The values leave out spin–orbit coupling.", "The remaining notes are on the crystal's structure and ground state.", "The gap of a halide in r²SCAN+rVV10 is typically 25 to 35% too narrow, by our tests."], "caution": "The crystal's structure or ground state is in some doubt; see the notes after the results.", "structure": {"cell": {"a": 4.879, "b": 4.835, "c": 8.007, "alpha": 87.31, "beta": 98.29, "gamma": 110.29}, "sites": [["Rb", "1a", 0, 0, 0], ["Bi", "1b", 0, 0, 0.5], ["H", "2i", 0.3407, 0.5732, 0.7904], ["F", "2i", 0.2137, 0.2523, 0.3214], ["F", "2i", 0.2526, 0.7532, 0.5108], ["F", "2i", 0.2697, 0.2473, 0.6972], ["F", "2i", 0.3469, 0.6808, 0.8878]], "relaxed_in": "r²SCAN+rVV10", "starting_structure": "a calculated one from the Alexandria database"}, "values": {"mean_charges_e": {"Rb": 0.94, "Bi": 3.02, "H": 0.76, "F": -0.68}, "charges_of_unlike_sites_e": {"F1": -0.65, "F2": -0.63, "F3": -0.68, "F4": -0.77}, "mean_basin_volumes_Å3": {"Rb": 26.0, "Bi": 11.5, "H": 1.1, "F": 16.0}}, "ground_state": {"method": "r²SCAN+rVV10", "program": "our DFT code", "energy_above_hull_meV_per_atom": 43, "magnetic_order": "none"}, "notes_on_the_results": {"notes": ["The basins leave out 4% of the cell, where the density is under 0.001 electrons per bohr³.", "The remaining notes are on the crystal's structure and ground state.", "The crystal's strongest bonds, judged by their lengths, formed layers before its relaxation, and now form a three-dimensional network."]}, "run_times": {"this_property": ["Our DFT code, r²SCAN+rVV10 single point with Bader charges (12 atoms, 224 k-points): 12 s on 16 vCPUs (Intel Xeon)."]}}